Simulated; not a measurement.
{"formula": "Ba4YSbO8", "space_group": "Cmmm", "property": "large polarons", "method": {"name": "r²SCAN, by Fröhlich's model and Feynman's solution of it, from the band masses, the Born charges and the vibrations at Γ", "program": "dft", "known_error": "In our tests on six simple semiconductors and halides, the electrons' coupling lay within 20% of the value that follows from measurements in five (listed by Devreese, arXiv:cond-mat/0004497) and was half of it in CuCl (whose measured phonon we took from memory), and holes, edges of d or f bands and compounds of Pb, Bi or Po weren't tested."}, "notes": ["Spin–orbit coupling is left out. Where an edge is made of the levels of Sb, other than s levels, it can change that carrier's mass severalfold, and the other values change with the mass.", "Masses are in electron masses, at the polar phonons' energy from each band edge, and α is the Fröhlich coupling. The model leaves out short-range forces, which can trap a carrier whatever its α.", "Here k is in the reciprocal vectors of the cell that is given.", "The remaining notes are on the crystal's structure and ground state.", "The gap in r²SCAN is typically 20 to 30% too narrow, by our tests."], "caution": "Some of these results are doubtful; see the notes after them.", "structure": {"cell": {"a": 5.933, "b": 13.514, "c": 5.962}, "sites": [["Ba", "4i", 0, 0.3528, 0], ["Ba", "4j", 0, 0.1482, 0.5], ["Y", "2a", 0, 0, 0], ["Sb", "2c", 0.5, 0, 0.5], ["O", "4i", 0, 0.1661, 0], ["O", "4j", 0, 0.3495, 0.5], ["O", "8o", 0.2616, 0, 0.2672]], "relaxed_in": "r²SCAN", "starting_structure": "a guess, made by putting other elements into another crystal's structure, and relaxing or resizing it with learned potentials"}, "values": {"electron_frohlich_coupling": null, "electron_polaron_binding_meV": null, "electron_polaron_mass_m_e": null, "hole_frohlich_coupling": null, "hole_polaron_binding_meV": null, "hole_polaron_mass_m_e": null, "mean_longitudinal_polar_phonon_meV": null}, "ground_state": {"method": "r²SCAN", "program": "dft", "energy_above_hull_meV_per_atom": 0, "magnetic_order": "none"}, "notes_on_the_results": {"notes": ["A vibration at Γ is imaginary, at 46i cm⁻¹, so the crystal would distort. That vibration's kinetic energy is 63% O and 37% Ba.", "ε∞ is 3.86. What follows is for the undistorted crystal, and leaves out any vibration that stays imaginary with the long wave's own field. By the others, 1/ε∞ − 1/ε₀, as a mean over directions, is 0.235. The longitudinal polar modes that screen most lie between 15 and 85 meV. One mean stands for them only roughly. Of all this, only ε∞ counts as a value.", "Electrons, at the zone-boundary point k = (0, 1, 0): the conductivity mass is 0.56, and α uses ⟨√m⟩² = 0.57. Summed over the polar modes, α is 3.40, and with a mean phonon of 42 meV the length √(ħ/2mω) is 12.7 Å. The polaron is bound by 149 meV, and its mass is 1.2. None of these numbers for the electrons counts as a value, since the crystal would distort.", "Holes, at the zone-boundary point k = (0, 0, 0.5): the conductivity mass is 3.6, and α uses ⟨√m⟩² = 4.5. Summed over the polar modes, α is 9.77, and with a mean phonon of 42 meV the length √(ħ/2mω) is 4.5 Å. The polaron is bound by 540 meV, and its mass is 1200. With the band's anisotropy, the coupling is taken to add to the polaron's mass as α = 12.32 would in a round band. By direction and band, the masses run from about 1.6 to 11 or more, so one mass stands for them only roughly. The polaron's binding and mass are unsure, since so strongly coupled a carrier may well trap itself and hop, which a large polaron's model doesn't describe. None of these numbers for the holes counts as a value, since the crystal would distort."]}, "run_times": {"this_property": ["r²SCAN DFPT Γ-point phonons, permittivity and Born charges with their ground state (14 atoms, 36 k-points, further k-points of its own for the field's response): 33 s on 16 vCPUs (AMD EPYC).", "r²SCAN single point with band energies, 2 runs (14 atoms, 36 k-points, bands at 56 k-points): 17 to 18 s each on 4 vCPUs (AMD EPYC).", "Together these used 11 vCPU-minutes."]}}